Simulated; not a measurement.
{"formula": "Cd4TeSe3", "space_group": "P-43m", "property": "relaxed structure and formation energy", "method": {"name": "r²SCAN+rVV10", "program": "dft", "known_error": "On compounds with a large volume per atom in our tests, it missed measured formation enthalpies by 0.06 eV per atom and volumes by 1.7% on average. Its competing phases and elements may have used one too. Put on one zero, their energies agreed within 0.13 meV per atom in nine of ten, but about one magnetic run in fifty ended in another state."}, "notes": ["A learned potential took the relaxation's first steps, and DFT finished it. No distortion of lower symmetry was looked for, except any that an order of spins or orbitals brings, so the crystal may be unstable against one.", "The values with spin–orbit coupling rest on a further run, with no atom moved. All the others leave it out.", "The hull is built from a list of measured and predicted phases of these elements, in the same method. Most of those were relaxed by a learned potential and then loosely by DFT, which in a few left the potential's cell as it was.", "The formation energy is relative to hcp Cd, trigonal Te and trigonal Se.", "Without spin–orbit coupling, a narrow gap in r²SCAN+rVV10 of a compound of Sb, Te, Hg or Tl can be too wide as well as too narrow.", "With spin–orbit coupling a gap in r²SCAN+rVV10 is usually too narrow, so it needn't be nearer the real one than the gap without."], "structure": {"cell": {"a": 6.206}, "sites": [["Cd", "4e", 0.2589, 0.2589, 0.2589], ["Te", "1a", 0, 0, 0], ["Se", "3c", 0, 0.5, 0.5]], "relaxed_in": "r²SCAN+rVV10", "before_relaxation": {"source": "an ordered model of a disordered alloy, made by putting other elements into a structure from the Materials Project or the Crystallography Open Database and relaxing it with the learned potential PET-OMat", "space_group": "P-43m", "cell": {"a": 6.312}, "sites": [["Cd", "4e", 0.2584, 0.2584, 0.2584], ["Te", "1a", 0, 0, 0], ["Se", "3c", 0, 0.5, 0.5]]}}, "values": {"formation_energy_eV_per_atom": -0.663, "energy_above_hull_meV_per_atom": 11, "cohesive_energy_eV_per_atom": 2.65, "band_gap_eV": 0.93, "gap_is_direct": true, "least_direct_gap_eV": 0.93, "density_g_per_cm3": 5.66, "volume_Å3_per_atom": 29.87, "magnetic_order": "none", "formation_energy_with_spin_orbit_eV_per_atom": -0.659, "band_gap_with_spin_orbit_eV": 0.77, "least_direct_gap_with_spin_orbit_eV": 0.77, "dimensions_of_bonding": 3, "is_polar": false, "nearest_neighbours_Å": {"Cd–Se": 2.66, "Cd–Te": 2.78}, "neighbours": {"Cd": "3 Se at 2.66 Å and 1 Te at 2.78 Å [CdSe₃Te tetrahedron]", "Te": "4 Cd at 2.78 Å", "Se": "4 Cd at 2.66 Å"}, "lowest_mixture_of_other_formulas": [{"formula": "CdSe", "space_group": "P6_3mc", "share_of_atoms": 0.75, "formation_energy_eV_per_atom": -0.726, "structure_is_from": "the Materials Project"}, {"formula": "CdTe", "space_group": "F-43m", "share_of_atoms": 0.25, "formation_energy_eV_per_atom": -0.517, "structure_is_from": "the Materials Project"}], "energy_above_that_mixture_meV_per_atom": 11}, "notes_on_the_results": {"notes": ["Through its 1 Te and 3 Se, Cd shares corners with 12 Cd (Cd–Se/Te–Cd 106 to 111°).", "Another structure of this formula, one from the Materials Project in space group Pmm2, lies 3 meV per atom below the crystal, which counts as a tie, and has nearly the same volume.", "No moments survive from a start with parallel spins.", "The band gap is direct, at Γ."]}, "run_times": {"relaxation_and_ground_state": ["The learned potential PET-MAD, first guess at the structure, which DFT may not use (8 atoms): 9 s on 4 vCPUs (Intel Xeon).", "r²SCAN+rVV10 single point, 3 runs (8 atoms): from 8 s (54 k-points) to 13 s (54 k-points, spin-polarised) on 4 vCPUs (AMD EPYC), summing to 30 s.", "r²SCAN+rVV10 relaxation (8 atoms, 5×5×5 k-mesh, 5 steps): 16 s on 4 vCPUs (AMD EPYC).", "r²SCAN+rVV10 single point with band energies, 2 runs (8 atoms, 5×5×5 k-mesh): 8 s (bands at 2 k-points) and 16 s (bands at 36 k-points) on 4 vCPUs (AMD EPYC).", "r²SCAN+rVV10+SOC single point with band energies, 2 runs (8 atoms, 54 k-points): 11 s (bands at 7 k-points) and 11 s (with a search for the band edges over many further k-points) on 16 vCPUs (AMD EPYC).", "Together these used 11 vCPU-minutes."]}}